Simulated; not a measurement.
{"formula": "BaV(PO4)2", "space_group": "C2/m", "property": "lattice thermal conductivity", "of": {"temperature_K": 600}, "method": {"name": "the phonons' Boltzmann equation with three-phonon, four-phonon and isotope scattering but none by spins, and wave-like tunnelling between branches, on forces from r²SCAN+U", "program": "The DFT code, phono3py 4.13 and FourPhonon 1.3, with our own scripts for the force constants", "known_error": "In our test of r²SCAN near 300 K on 7 crystals with such strongly damped phonons, it was typically a factor of 1.4 from the measured value, and mostly too low. None of those was a metal or a magnet, or held hydrogen."}, "notes": ["The crystal is taken as perfectly ordered, and any mixing of its elements on one kind of site, as in a solid solution, would usually lower the conductivity, and greatly if their masses differ widely.", "The conductivity is a mean over directions, for the perfect lattice as it is at 0 K, whether or not that survives to this temperature.", "The force constants were fitted to the forces in 58 randomly displaced supercells, with Born charges found by perturbation theory with PBEsol+U, on the crystal as relaxed in that, with a U of 2.4 eV on V.", "The strongest bonds set the cubic forces' share, which says little of a loosely held atom.", "The carriers' medians are weighted by the heat that each mode carries, and that of the free path needn't be the product of the other two. These medians follow whichever modes still carry the heat, so more scattering can raise them.", "Branches are counted from the lowest at each wavevector.", "The phonons' mesh has 630 wavevectors, and a listed mode's share of the heat is that of all its equivalent wavevectors together. The modes nearest Γ also stand for the longer waves that the mesh misses, so their shares, and those of the lowest frequencies, depend on the mesh. The four-phonon rates are sampled at random, so the lifetime and share of a mode that is scattered mostly that way can be far off.", "Tunnelling between branches is in the conductivity, and is left out of the shares of the heat and of the medians.", "An element's sites are numbered in the order in which the structure lists them.", "The heat capacity and the diffusivity too are the vibrations' alone.", "Wavevectors q are in the reciprocal axes of the conventional cell.", "The remaining notes are on the crystal's structure and ground state.", "r²SCAN+U can choose the wrong magnetic order, or give one to a crystal that really has none.", "A U can give moments to a compound with one d electron that really has none, as it does the metal SrVO₃, and VO₂, whose ions really pair."], "caution": "Some of these results are doubtful; see the notes after them.", "structure": {"cell": {"a": 8.104, "b": 5.202, "c": 7.749, "beta": 95.49}, "sites": [["Ba", "2a", 0, 0, 0], ["V", "2c", 0, 0, 0.5], ["P", "4i", 0.3699, 0, 0.7046], ["O", "4i", 0.2246, 0, 0.5596], ["O", "4i", 0.3151, 0, 0.8858], ["O", "8j", 0.0254, 0.257, 0.3192]], "relaxed_in": "r²SCAN+U (U = 1 eV on V)", "starting_structure": "a calculated one, made by putting other elements into a structure from the Materials Project or the Crystallography Open Database and relaxing it with the learned potential PET-OMat"}, "values": {"conductivity_W_per_m_K": 1.6, "conductivity_by_axis_W_per_m_K": {"a": 1.5, "b": 2.1, "c": 1.1}, "isotopically_pure_conductivity_W_per_m_K": 1.6, "conductivity_in_100_nm_grains_W_per_m_K": 1.5, "conductivity_by_axis_within_one_100_nm_grain_W_per_m_K": {"a": 1.4, "b": 2.0, "c": 0.97}, "frequency_below_which_heat_is_carried_in_100_nm_grains_cm-1": {"50%": 151, "90%": 503}, "percent_of_heat_by_the_lowest_three_branches_in_100_nm_grains": 37, "lattice_thermal_diffusivity_mm2_per_s": 0.59, "isochoric_heat_capacity_MJ_per_m3_K": 2.65, "heat_carriers": {"median_free_path_nm": 1.4, "median_speed_km_per_s": 2.8, "median_lifetime_ps": 0.49, "percent_of_heat_capacity_that_carries_half_the_heat": 4.4}, "frequency_below_which_heat_is_carried_cm-1": {"50%": 133, "90%": 485}, "percent_of_heat_by_frequency_cm-1": {"0 to 100": 45, "100 to 200": 18, "200 to 300": 13, "300 to 400": 10, "400 to 500": 6, "500 to 600": 3, "600 to 700": 2, "over 700": 5}, "percent_of_heat_by_branch": {"1": 9, "2": 15, "3": 18, "4": 4, "5": 4, "6": 3, "7 to 36": 48}, "modes_that_carry_the_most_heat": [{"branch": 3, "at": "q = (0, 0, 1/7)", "equivalent_wavevectors": 2, "frequency_cm-1": 34, "speed_km_per_s": 5.5, "lifetime_ps": 12, "percent_of_heat": 4.1}, {"branch": 3, "at": "q = (0, 1/9, 0)", "equivalent_wavevectors": 2, "frequency_cm-1": 48, "speed_km_per_s": 5.6, "lifetime_ps": 6.9, "percent_of_heat": 3.0}, {"branch": 3, "at": "q = (1/5, 0, 0)", "equivalent_wavevectors": 2, "frequency_cm-1": 41, "speed_km_per_s": 4.8, "lifetime_ps": 4.5, "percent_of_heat": 1.8}, {"branch": 2, "at": "q = (1/5, 0, 0)", "equivalent_wavevectors": 2, "frequency_cm-1": 29, "speed_km_per_s": 3.0, "lifetime_ps": 10, "percent_of_heat": 1.6}, {"branch": 2, "at": "q = (0, 1/9, 1/7)", "equivalent_wavevectors": 4, "frequency_cm-1": 32, "speed_km_per_s": 3.2, "lifetime_ps": 6.2, "percent_of_heat": 1.5}, {"branch": 1, "at": "q = (1/5, 0, 0)", "equivalent_wavevectors": 2, "frequency_cm-1": 26, "speed_km_per_s": 3.4, "lifetime_ps": 7.7, "percent_of_heat": 1.5}, {"branch": 1, "at": "q = (0, 1/9, 1/7)", "equivalent_wavevectors": 4, "frequency_cm-1": 31, "speed_km_per_s": 3.0, "lifetime_ps": 6.9, "percent_of_heat": 1.5}, {"branch": 3, "at": "q = (1/5, 1/9, 0)", "equivalent_wavevectors": 4, "frequency_cm-1": 60, "speed_km_per_s": 3.9, "lifetime_ps": 2.7, "percent_of_heat": 1.1}], "heat_capacity_weighted_anharmonic_linewidth_percent_of_frequency": 7.0, "that_linewidth_without_four_phonon_scattering_percent": 4.1, "cubic_forces_at_classical_thermal_displacements_percent_of_harmonic": 19, "four_phonon_percent_of_heat_carrying_phonons_scattering": 27, "tunnelling_percent_of_conductivity": 33}, "ground_state": {"method": "r²SCAN+U", "program": "dft", "energy_above_hull_meV_per_atom": 0, "magnetic_order": "antiferromagnetic"}, "notes_on_the_results": {"notes": ["The forces are those of the antiferromagnetic state that was calculated, at 0 K. Its spins or orbitals then have less symmetry than the crystal, so the fit averages the force constants over their domains, and misses the harmonic forces by 0.5%. Heat that the spins carry is left out, and so is their scattering of phonons. That scattering would lower the lattice's part, above all where the spins are disordered. In our test at 300 K, MnF₂, MnO and MnTe, and NiO and Fe₂O₃ with a U, came out at 0.7 to 1.4 times their measured conductivities, but Cr₂O₃ at 3.4 times.", "The conductivity would be 36% higher without four-phonon scattering, and unchanged in the relaxation-time approximation.", "Our own correction for the longest sound waves, which phono3py's mesh samples poorly, gives 6% of the conductivity.", "The grains' walls are taken to scatter every phonon. The conductivity in grains includes 0.52 W/(m K) of tunnelling, which was calculated again with the walls' scattering added to the modes' widths. The values by axis within one grain include tunnelling.", "Tunnelling isn't calculated again for the mean values without four-phonon scattering and with one isotope of each element, but is held at 0.52 W/(m K).", "By the fitted force constants, the lowest optical mode at Γ is 77 cm⁻¹, moving the atoms mostly along b, with 59% of its kinetic energy on Ba and 26% on O (13% on O2); and the lowest mode of the waves that double the cell, at q = (1, 0, 1/2), is 26 cm⁻¹, moving the atoms mostly along b, with 67% of its kinetic energy on Ba and 31% on O (25% on O3). Under 40 cm⁻¹ the fit can be off by tens of cm⁻¹, and can hide a weak instability. A mode can be low because its atoms are heavy, so these shares needn't show which atom is held most loosely.", "At 600 K its phonons are strongly damped. Heat then also shifts their frequencies, which is left out, and can change the value by a third or more.", "A separate calculation of its harmonic spectrum, by frozen waves, found no imaginary mode at its own wavevectors."]}, "run_times": {"this_property": ["Drawing of randomly displaced supercells: 3 s on 4 vCPUs (AMD EPYC).", "r²SCAN+U single point, 62 runs (spin-polarised): from 28 s (72 atoms, 8 k-points) to 2.5 min (120 atoms, 9 k-points) on 16 vCPUs (AMD EPYC), summing to 58 min.", "PBEsol+U single point, 3 runs (24 atoms, spin-polarised): from 9 s (45 k-points) to 25 s (128 k-points) on 16 vCPUs (AMD EPYC), summing to 46 s.", "PBEsol+U single point, 2 runs (24 atoms, 16 k-points, spin-polarised, light settings): 13 s each on 4 vCPUs (AMD EPYC).", "PBEsol+U search for the lowest filling of the orbitals, 2 runs (24 atoms, 12 k-points, spin-polarised, light settings): 11 to 54 s each on 4 vCPUs (AMD EPYC).", "PBEsol+U relaxation (24 atoms, 45 k-points, spin-polarised, 8 steps): 27 s on 16 vCPUs (AMD EPYC).", "PBEsol+U single point with band energies, 2 runs (24 atoms, 128 k-points, spin-polarised): 32 s (bands at 75 k-points) and 46 s (bands at 146 k-points) on 16 vCPUs (AMD EPYC).", "PBEsol+U DFPT permittivity and Born charges with their ground state (24 atoms, 96 k-points, further k-points of its own for the field's response, spin-polarised): 77 s on 16 vCPUs (AMD EPYC).", "phono3py and FourPhonon, phonon Boltzmann transport with three-phonon scattering and randomly sampled four-phonon processes, after a fit of force constants to given forces (12 atoms, 630 three-phonon q-points): 4.7 min on 16 vCPUs (Intel Xeon).", "Together these used 18 vCPU-hours."]}}